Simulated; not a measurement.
{"formula": "Fe3InSnS2", "space_group": "R-3m", "property": "Mössbauer parameters", "of": {"nucleus": "119Sn"}, "method": {"name": "r²SCAN", "program": "dft", "known_error": "In our tests its isomer shifts missed 27 measured ones by 0.12 mm/s on average, and its splittings were typically a quarter off, and too large for tin(II)."}, "notes": ["The parameters are for atoms at rest. Velocities are for the γ ray of 23.87 keV. The splitting has the sign of eQVzz, for the excited level's tabulated quadrupole moment Q of −132 mb (Stone, IAEA, INDC(NDS)-0833, 2021).", "The hyperfine field rests on the calculated magnetic order, leaves out its orbital and dipolar parts, and isn't given as a value. At Sb in Pd₂MnSb it was 15% too large (Phys. Rev. C 13, OSTI 7362589).", "The isomer shift is against CaSnO₃ or SnO₂, from the density at the nucleus by a straight line that is fitted to the measured shifts of 27 sites. How well it ranks similar crystals hasn't been tested.", "Spin–orbit coupling is left out, which can move the gradients at and beside In and Sn. In our tests it moved some heavy elements' by next to nothing, and Bi's in Bi₂Se₃ by over half.", "The gradients are those of the magnetic state, whose order, uneven filling of the orbitals or slight distortion can give a site a gradient or an asymmetry that the structure's symmetry forbids.", "The remaining notes are on the crystal's structure and ground state.", "r²SCAN can give a metal moments that are too large, or that the real one lacks, and can choose the wrong order.", "r²SCAN puts the magnetic metals Cr, Fe and Co too low in energy beside many of their compounds, so this crystal's energy above the hull may be too high."], "structure": {"cell": {"a": 5.436, "c": 13.907}, "sites": [["Fe", "9d", 0.5, 0, 0.5], ["In", "3a", 0, 0, 0], ["Sn", "3b", 0, 0, 0.5], ["S", "6c", 0, 0, 0.282]], "relaxed_in": "r²SCAN", "starting_structure": "a calculated one, made by putting other elements into a structure from the Materials Project or the Crystallography Open Database and relaxing it with the learned potential PET-OMat"}, "values": {"sites": {"Sn": {"isomer_shift_mm_per_s": 2.36, "quadrupole_splitting_mm_per_s": -3.51, "Vzz_1e21_V_per_m2": 42.4, "asymmetry": 0, "Vzz_axis": "along c (towards a neighbouring S)", "contact_hyperfine_field_T": null}}}, "ground_state": {"method": "r²SCAN", "program": "dft", "energy_above_hull_meV_per_atom": 126, "magnetic_order": "ferromagnetic"}, "notes_on_the_results": {"notes": ["At Sn the calculation gives a contact hyperfine field of +91.8 T, counted as positive along the crystal's net spin moment.", "By Löwdin's projections, Sn's valence shell holds 1.62 s and 2.66 p electrons, of which the p orbital along the axis of Vzz holds 0.57 electrons, and the two across it 1.05 each on average. These counts move charge from anions to cations, so they compare only between sites with like neighbours, and to about 0.03 electron. In our tests such counts followed large changes of a gradient, but not always those of about 10%. In a few test crystals an s electron was worth about +3.6 mm/s of shift, and a p electron −0.4."]}, "run_times": {"this_property": ["r²SCAN single point with electric field gradients, 2 runs (7 atoms, spin-polarised): 42 s (12×12×12 k-mesh) and 62 s (15×15×15 k-mesh) on 16 vCPUs (AMD EPYC).", "r²SCAN single point (7 atoms, 800 k-points, spin-polarised): 71 s on 4 vCPUs (AMD EPYC).", "Together these used 32 vCPU-minutes."]}}